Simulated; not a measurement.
{"formula": "Ag3PO4", "space_group": "P-43n", "property": "relaxed structure and ground state", "method": {"name": "rVV10", "program": "VASP 6.6.1", "in_general": "The crystal is relaxed with density functional theory in VASP, a plane-wave PAW code, using rVV10, a nonlocal van der Waals functional, with spin. DFT starts from a learned potential's guess (PET-MAD or PET-OMat) where that lies near the starting structure, and from the starting structure too where the guess goes far. A few collinear magnetic orders are tried wherever a moment survives, and the relaxation keeps the starting symmetry unless such an order lowers it. All this is at 0 K, for perfectly ordered crystals, without zero-point energy, spin–orbit coupling or a Hubbard U. VASP gives the energies, forces and stresses, and our own optimiser moves the atoms and the cell, with the stress corrected for the finite cutoff."}, "structure": {"cell": {"a": 6.088}, "sites": [["Ag", "6c", 0.25, 0.5, 0], ["P", "2a", 0, 0, 0], ["O", "8e", 0.1492, 0.1492, 0.1492]], "relaxed_in": "rVV10", "starting_structure": "a measured one from the Crystallography Open Database", "before_relaxation": {"space_group": "P-43n", "cell": {"a": 6.026}, "sites": [["Ag", "6c", 0.25, 0.5, 0], ["P", "2a", 0, 0, 0], ["O", "8e", 0.1486, 0.1486, 0.1486]]}}, "values": {"volume_Å3_per_atom": 14.1, "density_g_per_cm3": 6.16, "formation_energy_eV_per_atom": -1.151, "band_gap_eV": 0.0, "magnetic_order": "none"}, "measured": ["Measured at an unlisted temperature: a = 6.026 Å (Masse et al., Zeitschrift für Kristallographie 144, 76, 1976; COD 1007043). The relaxed volume is 3.1% larger. In the measured cell, the relaxed fractional coordinates put every atom within 0.01 Å of its measured place."], "notes_on_the_results": {"notes": ["Relaxed Ag₃PO₄: space group P-43n, 16 atoms in the primitive cell, 14.10 Å³ per atom, 6.16 g/cm³", "Neighbours: Ag has 4 O at 2.40 Å and 2 Ag at 3.04 Å [AgO₄, with angles of 94 and 150°]. P has 4 O at 1.57 Å. O has 1 P at 1.57 Å and 3 Ag at 2.40 Å.", "Formation energy: −1.151 eV per atom, from fcc Ag (space group Fm-3m), black P (space group Cmce; measured enthalpies start from red P or else from white P, which lies higher) and O₂ molecules.", "Magnetism: no moments. No lower state came from starting with parallel or opposed spins.", "Band gap (rVV10): none, or under 0.05 eV, as the valence and conduction bands touch or nearly do. They are at most 0.04 eV apart, and the search goes no further. The density of states at the Fermi level, averaged over about 0.1 eV, is under 0.02 per eV per atom."]}, "run_times": {"this_calculation": ["VASP, rVV10 single point, 11 runs: from 15 s (16 atoms, 3×3×3 k-mesh, spin-polarised, light settings) to 5.6 min (32 atoms, 54 k-points, spin-polarised, light settings) on 32 vCPUs (AMD EPYC), summing to 19 min.", "The learned potential PET-OMat, finite-difference Hessian to precondition DFT's relaxation (16 atoms): 10 s on 4 vCPUs (AMD EPYC).", "VASP, rVV10 relaxation (16 atoms, 54 k-points, 3 steps): 2.8 min on 32 vCPUs (Intel Xeon).", "VASP, rVV10 single point with band energies (16 atoms, 256 k-points, bands at 123 k-points): 3.6 min on 32 vCPUs (AMD EPYC).", "Together these used 13 vCPU-hours."]}}